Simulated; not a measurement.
{"formula": "TiRh2Ir", "space_group": "P4/mmm", "property": "optical response and colour of a metal", "method": {"name": "r²SCAN", "program": "dft", "known_error": "In our tests on 21 metals, its reflectance near 633 nm missed the measured one by 4 percentage points in the median, but by 19 to 28 in copper, TiN and AuAl₂, and in an earlier test by 38 in VN."}, "notes": ["The spectrum is that of independent particles, without local fields or spin–orbit coupling. The free electrons' damping isn't calculated, but taken as 0.1 eV. The transitions between bands are smeared by 0.1 eV, and their lifetimes, which would smooth peaks and dips, are left out.", "A reflectance is a flat surface's at normal incidence, and the colour is that of its mirror reflection in daylight. They and ε are means over polarisations. The film is free-standing and has that mean ε, and the sunlight is AM1.5G. The sphere is far smaller than the wavelength, and a value for a range is a mean over photon energy.", "The lowest plasmon is taken as the first energy at which ε₁ rises through zero with an ε₂ under 2, or under 5 if that zero is sharp. The strongest peak of energy loss can lie far higher. Over 8 eV ε₁ often grazes zero, so the plasmon can be many eV wide, and another zero could have counted. Its energy hasn't been tested against measurement."], "structure": {"cell": {"a": 3.823, "c": 3.845}, "sites": [["Ti", "1a", 0, 0, 0], ["Rh", "2e", 0, 0.5, 0.5], ["Ir", "1c", 0.5, 0.5, 0]], "relaxed_in": "r²SCAN", "starting_structure": "a calculated one from the Open Quantum Materials Database"}, "values": {"unscreened_plasma_energy_of_free_electrons_eV": 6.24, "least_unscreened_plasma_energy_over_polarisations_eV": 6.01, "polarisation_of_plasmon_and_onset": "along c", "lowest_plasmon_eV": 9.69, "interband_onset_eV": null, "reflectance_percent": {"450 nm": 69, "550 nm": 66, "633 nm": 63, "650 nm": 63}, "permittivity_at_633_nm": {"ε1": 8.9, "ε2": 45}, "interband_ε2": {"0.5 eV": 38, "0.75 eV": 36, "1 eV": 42, "1.25 eV": 45, "1.5 eV": 33, "2 eV": 44, "3 eV": 34, "5 eV": 7.2}, "colour_CIELAB": {"L*": 84, "a*": 1, "b*": -3, "C*": 3}, "sunlight_absorbed_by_an_opaque_piece_percent": 34, "daylight_through_a_10_nm_film_percent": 8, "width_of_hyperbolic_range_eV": 0.0, "absorption_of_a_small_sphere_in_water_um2_per_um3": {"400 to 700 nm": 6.0, "700 to 1350 nm": 3.3}, "mean_interband_ε2_from_800_to_2500_nm": 39}, "ground_state": {"method": "r²SCAN", "program": "dft", "energy_above_hull_meV_per_atom": 0, "magnetic_order": "none"}, "notes_on_the_results": {"notes": ["The free electrons' plasma energy is 6.24 eV (6.0 across c and 6.7 along c). The plasmon is given for light polarised along c, where the crystal conducts best. That polarisation's ε₁ first rises through zero at 1.49 eV, but with an ε₂ of 28 that is too damped to count as a plasmon. The lowest zero that is sharp, or has little loss, is the plasmon at 9.69 eV.", "Up to 8 eV, the mean ε₂ of the transitions between bands has local peaks of 49 at 1.2 eV and 45 at 2.1 eV. For light polarised along c, the ε₂ of the transitions between bands is already over 1 at 0.3 eV, the lowest energy that is looked at, so no onset is given. A clear window, in which it stays under 1 just above the plasmon, is looked for only where the plasmon lies under 5 eV.", "At 633 nm, depending on the polarisation, it reflects 65% across c and 61% along c, a contrast of 4 points.", "The absorption of a small sphere of it in water has no strong, clear peak between 0.5 and 5 eV, but rises to 54 μm² per μm³ by 5 eV. The sphere's plasmon needs ε₁ near −3.5 and a small ε₂.", "From 0.86 eV to 1.49 eV, ε₁ is negative for one polarisation and positive for another, and that is the widest of several such stretches. But to count as hyperbolic it has to be larger in size than ε₂ in both, and no such range is 0.05 eV wide. Within that stretch it comes nearest at 1.00 eV, where ε is 18 + 45i across c and −19 + 48i along c."]}, "run_times": {"this_property": ["r²SCAN single point with independent-particle optics (4 atoms, 1,008 k-points, 252-point k-mesh for the optics, 72 bands, k·p interpolation between the k-points): 37 s on 4 vCPUs (AMD EPYC)."]}}